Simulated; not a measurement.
{"formula": "Hf3Zr2Mn", "space_group": "Cmmm", "property": "orbital make-up of the electronic states", "method": {"name": "r²SCAN, with Löwdin's projections of the states", "program": "our DFT code", "known_error": "In our tests on 61 crystals, our DFT code and VASP agreed within 0.05 eV on a centre and 1 point on a share nine times in ten, but another choice of orbitals often changes a share by 10 to 60% of itself, and typically moves a centre by 0.1 eV, or by 0.3 for an early metal's d and 0.7 for a metal's p."}, "notes": ["Our DFT code projects the states on free atoms' orbitals, made orthogonal by Löwdin's method, and our own script averages over energy, so counts and shares are approximate.", "A shell's centre is the mean energy of the middle 80% of its filled states, over all its element's atoms, and its marks are the means around their 10% and 90% points. Its count includes its share of the bonds, so a formally empty shell has one too.", "Energies are from the Fermi level, and states are counted down to −12 eV, or −17 for Hf 5d and Zr 4d. A shell may have gaps between its marks, so its centre is a mean and needn't be a level. Weight in a distant band can pull a mark far out, and the centre too.", "Densities of states are of both spins, and are converged to about 5%, except beside narrow peaks and in dips. Those at the Fermi level are averaged over about 0.1 eV, so beside a steep edge they take in its tail.", "The rest of the states lies in shells that aren't named, such as most elements' outer s, or in no orbital, as between the atoms. Most metals' empty p shells aren't projected on, so their neighbours' counts and shares take in part of that weight.", "These states are calculated without spin–orbit coupling, which would split Hf 5d."], "values": {"filled_shells": {"Hf 5d": {"electrons_per_atom": 3.0, "centre_eV": -1.76, "lower_mark_eV": -3.2, "upper_mark_eV": -0.5}, "Zr 4d": {"electrons_per_atom": 3.1, "centre_eV": -1.49, "lower_mark_eV": -3.1, "upper_mark_eV": -0.3}, "Mn 3d": {"electrons_per_atom": 6.0, "centre_eV": -1.29, "lower_mark_eV": -2.6, "upper_mark_eV": -0.5}}, "states_at_the_fermi_level_per_eV_per_atom": 0.54, "mean_states_per_eV_per_atom_in_ranges_from_the_fermi_level": {"−1.5 to 0 eV": 1.4, "−0.3 to 0 eV": 0.76, "0 to 0.3 eV": 0.43, "0 to 1.5 eV": 1.02}, "shares_at_the_fermi_level_percent": {"Zr 4d": 48, "Hf 5d": 27, "Mn 3d": 9, "the rest": 16}, "states_at_the_fermi_level_per_eV_per_atom_of_its_element": {"Hf 5d": 0.29, "Zr 4d": 0.78, "Mn 3d": 0.28}}, "structure": {"cell": {"a": 4.885, "b": 15.39, "c": 3.273}, "sites": [["Hf", "2a", 0, 0, 0], ["Hf", "4i", 0, 0.3705, 0], ["Zr", "4j", 0, 0.1835, 0.5], ["Mn", "2c", 0.5, 0, 0.5]], "relaxed_in": "r²SCAN", "starting_structure": "a calculated one from the Alexandria database"}, "ground_state": {"method": "r²SCAN", "program": "our DFT code", "energy_above_hull_meV_per_atom": 90, "magnetic_order": "none"}, "notes_on_the_results": {"notes": ["Within 1.5 eV of the Fermi level the density of states, per eV and atom and averaged over about 0.1 eV, is highest (2.11) at −1.25 eV. It stays above half of that from −1.48 to −0.33 eV. Within 1.5 eV of the Fermi level it is lowest (0.40) at +0.20 eV."]}, "run_times": {"this_property": ["Our DFT code, r²SCAN single point with density of states (6 atoms, 704 k-points, 3,920-point k-mesh for the density of states): 21 s on 16 vCPUs (AMD EPYC)."]}}